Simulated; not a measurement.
{"formula": "Sr2ZnRhO6", "space_group": "R-3", "property": "refractive index and optical absorption", "method": {"name": "r²SCAN by independent particles, moved to HSE06's gap, without excitons, local fields, phonons or spin–orbit coupling", "program": "dft", "known_error": "We have no test on magnets, and in our tests on 54 other crystals with direct gaps over 1.2 eV, it missed the refractive index measured below the gap by 3% on average."}, "notes": ["The onsets share the error of HSE06's gap. In our one test on a magnet of a 4d or 5d metal HSE06's gap was about 2 eV wider than the measured one, and in 44 magnetic insulators of 3d metals it missed by 0.7 eV on average.", "The remaining notes are on the crystal's structure and ground state.", "r²SCAN can choose the wrong magnetic order, or give one to a crystal that really has none."], "caution": "Some of these results are doubtful; see the notes after them.", "values": {"refractive_index_at_long_wavelengths": 3.09, "electronic_permittivity": 9.55, "refractive_index_at_589_nm": 2.15, "refractive_index_at_589_nm_by_polarisation": {"across c": 2.25, "along c": 1.95}, "birefringence_at_long_wavelengths": 0.061, "birefringence_at_589_nm": 0.426, "abbe_number": null, "onset_of_direct_absorption_at_1_per_μm_eV": 1.32, "onset_above_band_gap_eV": 0.15, "onset_of_direct_absorption_at_10_per_μm_eV": 1.53, "direct_absorption_at_589_nm_per_μm": 41, "efficiency_of_an_ideal_solar_cell_0.5_μm_thick_by_direct_absorption_percent": 29.3}, "structure": {"cell": {"a": 5.608, "c": 13.484}, "sites": [["Sr", "6c", 0, 0, 0.2499], ["Zn", "3a", 0, 0, 0], ["Rh", "3b", 0, 0, 0.5], ["O", "18f", 0.0125, 0.458, 0.2482]], "relaxed_in": "r²SCAN", "starting_structure": "a calculated one from the Alexandria database"}, "ground_state": {"method": "r²SCAN", "program": "dft", "energy_above_hull_meV_per_atom": 0, "magnetic_order": "antiferromagnetic"}, "notes_on_the_results": {"notes": ["Every transition is moved up by 0.71 eV, which makes the least direct gap 1.17 eV, as in HSE06. That is also its band gap.", "The transition across r²SCAN's least direct gap is forbidden or nearly so: its Kane energy 2|p|²/m is under 0.01 eV. No transition at that point up to 3.0 eV higher has a mean Kane energy of 1 eV.", "Some polarisation reaches 1 per μm at 1.30 eV, and at 1.46 eV all of them do, a spread of 0.17 eV. By axis, it is first reached at 1.33 eV across c and 1.32 eV along c.", "Up to 8 eV, the mean ε₂, smoothed, has peaks of 18 at 1.8 eV and 8.4 at 4.3 eV.", "Light of 589 nm lies above the direct gap, so the index there is the real part of a complex one, which we haven't tested and which can change fast with the wavelength. The mean index doesn't rise from 656 nm to 486, where it is 2.90 and 2.37, so it has no Abbe number.", "Sunlight (AM1.5G) offers 41.4 mA/cm² above the band gap of 1.17 eV, of which a film 500 nm thick on a mirror, with no reflection at its front, absorbs 36.3. With only the radiative loss of a perfect absorber with that gap, a film's efficiency would be 29.3%. That is as uncertain as the absorption near the edge.", "The shift exceeds the gap that it corrects, so the strength of the absorption near the edge is uncertain. Where that absorption is strong, the index is uncertain too, even at long wavelengths. In a magnet one shift for all transitions is crude, and those within an ion's own shell, which colour many such crystals, are missing.", "The order of its spins splits polarisations that the given structure makes alike, so the spread of the onsets is unsure, and the birefringence may owe something to that order.", "HSE06 can hold up moments and open a false gap in a compound of a 4d or 5d metal that is really a metal, as many ruthenates and molybdates are.", "The remaining notes are on the crystal's structure and ground state.", "Without a U, the gap in r²SCAN of a compound with moments on an open d shell can be several times too narrow.", "The ground state leaves out spin–orbit coupling, which is strong on Rh, and can change or remove the moments, and with them the order and any gap."]}, "run_times": {"this_property": ["HSE06 single point with band energies (20 atoms, 36 k-points, bands at 4 k-points, spin-polarised): 3.5 min on 16 vCPUs (AMD EPYC).", "r²SCAN single point with independent-particle optics, 2 runs (20 atoms, 150 k-points, spin-polarised): 44 s (1 k-point for the optics, 54 empty bands) and 19 min (86 empty bands) on 16 vCPUs (AMD EPYC).", "Together these used 6.1 vCPU-hours."]}}